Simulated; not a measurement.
{"fragment": "CH3CH2CH2CH", "formula": "C4H8", "face": "RuAl(100)", "about": "Part of a network of reactions for the thermal atomic layer deposition of RuAl on itself. The slab was cut from the crystal at rev-vdW-DF2's lattice (a = 2.993 Å), and is 8.8 Å thick, with its lowest 57% of atoms held and Al outermost. In rev-vdW-DF2 it had the lowest surface energy of 8 endings of 5 low-index faces that aren't polar, each in its smallest cell, at chemical potentials midway between those of the film's equilibria with its two neighbouring solids. In rev-vdW-DF2's tests of this slab with Cl, CO and an adatom, a finer k-mesh than the energies' moved an energy of adsorption by up to 0.02 eV (0.9%), a wider cell (where the site was the same) by 0.02 eV (0.9%), and more held layers by 0.02 eV (1.2%), where the percentages are of those energies' mean size.", "method": "Plane-wave PAW DFT. rev-vdW-DF2 made the structures and vibrations, from starts that learned potentials proposed, and r²SCAN+rVV10, optB88-vdW and RPBE are single points on those structures. optB88-vdW is close kin to rev-vdW-DF2, so their agreement shows little, and RPBE has no dispersion, so it binds large fragments too weakly. A star marks what is adsorbed. Each fragment is alone in its cell on a clean face, where a film that grows is crowded and rough. Energies are electronic, with no zero-point energy unless they say so. The slab is Al48Ru36, with its lowest 48 atoms held, in a cell of 1.07 nm² by 27.5 Å, with a dipole correction. Its k-mesh is 2×2 shifted for structures and 3×3 for energies, which are extrapolated from a Gaussian smearing of 0.2 eV. Each energy had a search for lower electronic states. rev-vdW-DF2's also tested for a magnet, and the other methods have spin only where it found one. Free molecules and solids were relaxed in rev-vdW-DF2 too, in cells and meshes of their own, and each method has one cutoff for them and the slab. Atoms count as bonded within 1.22 times the sum of their covalent radii plus 0.1 Å, and hollows of different stacking aren't told apart. Wavenumbers are with the slab held still, so by the reduced mass the stretch of a bond to one of its atoms is too low, by up to about half where that atom is much the lighter.", "search": "The learned potential PET-MAD relaxed 112 starts, which were made by docking it at random sites. It then tried 64 changes to the lowest. Another learned potential relaxed 144 more starts. DFT relaxed 5 of the proposed structures.", "known_errors": ["Against 9 binding energies of H, O and small molecules on Ru, Rh and Ir, derived from measurements, the mean absolute error was 0.33 eV (29% of the mean size) in rev-vdW-DF2, 0.49 (43%) in r²SCAN+rVV10, 0.33 (29%) in optB88-vdW and 0.29 (25%) in RPBE. In rev-vdW-DF2, all of them were too strong. RPBE's error is mostly that of NH₃ and two alkanes, which it binds too weakly or not at all. In rev-vdW-DF2, 7 differences between them of over 0.2 eV (0.61 on average) were 25% off, and 100% had the right sign. So rev-vdW-DF2 missed our pass mark (0.2 eV and 25%, with differences under 50% off and 85% right in sign). Trends between faces are barely tested. No measured case had a halogen, a precursor or a large ligand, or was on Mo or a compound.", "A random 75 early fragments were searched again, about three times as hard and from another seed. In rev-vdW-DF2 that found a state over 0.1 eV lower (3% of a mean formation energy) in 6 of them, by at most 0.8 eV. The larger ones among them had had about 50 to 65 starts on PET-MAD, where later ones have 112."], "first_starts_that_became_something_else_on_PET-MAD": {"CH3CH2CHCH2*": 3}, "formation_energy_eV": {"reaction": "4 CH4(g) → CH3CH2CH2CH* + 4 H2(g)", "rev-vdW-DF2": 2.88, "r²SCAN+rVV10": 3.43, "optB88-vdW": 2.75, "RPBE": 3.86, "range": "1.11 eV, 34% of their mean size (0.68 eV without RPBE)", "signs": "agree"}, "in_rev-vdW-DF2": {"bonded": "C to 2 Al", "bonds_to_the_slab_Å": {"C1–Al(s)": [2.04, 2.05]}, "own_bonds_Å": {"C1–C3": 1.52, "C3–C6": 1.53, "C6–C9": 1.53}, "bader_charge_e": -1.41, "bader_charges_e": {"C1": -1.26, "C3": 0.05, "C6": 0.05, "C9": 0.03}, "work_function_eV": {"clean": 3.36, "with_it": 3.71}, "largest_move_of_a_slab_atom_Å": 0.27, "wavenumbers_cm-1": "7 57 83 120 195 215 240 371 409 543 698 717 827 859 982 998 1037 1070 1157 1222 1248 1271 1306 1359 1393 1429 1445 1451 2736 2866 2875 2886 2926 2934 2985 3001", "poses_and_their_eV_above_it_on_the_structures_mesh": [["C to 2 Al", 0.0], ["C to 2 Al", 0.03]], "structure_Å": "C1 0.00 0.00 1.76; H2 0.81 -0.55 2.28; C3 -0.95 0.64 2.77; H4 -0.40 1.29 3.48; H5 -1.64 1.34 2.24; C6 -1.81 -0.35 3.57; H7 -1.15 -1.02 4.14; H8 -2.35 -0.99 2.85; C9 -2.80 0.34 4.50; H10 -3.49 0.99 3.93; H11 -3.41 -0.39 5.06; H12 -2.28 0.97 5.24; Al(s) 0.78 1.11 0.23; Al(s) -0.74 -1.16 0.23"}, "run_times": ["a search for a fragment's poses with the learned potential PET-MAD (96 atoms): 582 s on 16 vCPUs (AMD EPYC).", "relaxations with a learned potential, and not DFT (96 atoms): 21 s on one shared H100.", "rev-vdW-DF2 relaxation of a slab, 6 runs (84 to 96 atoms): 28 to 251 s each on 16 vCPUs (AMD EPYC).", "rev-vdW-DF2 single point on a slab, with a search for lower electronic states, 3 runs (84 to 96 atoms): 16 to 313 s each on 16 vCPUs (AMD EPYC).", "r²SCAN+rVV10 single point on a slab, with a search for lower electronic states, 2 runs (84 to 96 atoms): 105 to 164 s each on 16 vCPUs (AMD EPYC).", "optB88-vdW single point on a slab, with a search for lower electronic states, 2 runs (84 to 96 atoms): 30 to 59 s each on 16 vCPUs (AMD EPYC).", "RPBE single point on a slab, with a search for lower electronic states, 2 runs (84 to 96 atoms): 25 to 46 s each on 16 vCPUs (AMD EPYC).", "rev-vdW-DF2 force constants of an adsorbate by finite differences in the DFT code, 2 runs (96 atoms): 654 to 661 s each on 16 vCPUs (AMD EPYC)."]}